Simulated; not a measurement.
{"formula": "Ba5In4Te4S7", "space_group": "Imm2", "property": "relaxed structure and ground state", "method": {"name": "r²SCAN+D3", "program": "dft", "in_general": "The crystal is relaxed with density functional theory in a plane-wave PAW code, using r²SCAN+D3, with spin. That is r²SCAN, a meta-GGA functional, with the D3(BJ) correction for dispersion forces. DFT starts from a learned potential's guess (PET-MAD or PET-OMat) where that lies near the starting structure, and from the starting structure too where the guess goes far. A few collinear magnetic orders are tried wherever a moment survives, and the relaxation keeps the starting symmetry unless such an order lowers it. All this is at 0 K, for perfectly ordered crystals, without zero-point energy, spin–orbit coupling or a Hubbard U. D3 adds an attraction between pairs of atoms, whose strength goes by their elements and their numbers of neighbours. It is used with Becke–Johnson damping and without its three-body term. D4 has one, but its pair terms differ too, since they depend on charges and have other fitted numbers. In the binding between layers, chains or molecules, that difference outweighed the triples in about half of 38 crystals that we compared. For some elements the pairs' strength can change abruptly with the number of neighbours, which put steps of up to 75 meV per atom in the energies of their measured crystals as we scaled the cells. Such steps turned up with Cr, Mn, Fe, Co, Ni, Ge, Mo, Tc, Ru, Pd, In, Sn, W, Re, Tl and Pb, though seldom with some of them.", "caveats": ["Spin–orbit coupling, which is left out, may narrow this gap. In our tests on 257 tellurides, pooled over methods from PBE and r²SCAN to hybrids and G₀W₀, it took 0.2 eV off the gap in the median, and up to 0.6."]}, "notes": ["The dispersion term of r²SCAN+D3 can change abruptly with an atom's number of neighbours. As we scaled measured crystals' cells, this put steps of up to 5 meV per atom in the energies of some with In. We didn't check this crystal or its elements' references for such a step. One could make its cell and energy wrong."], "values": {"volume_Å3_per_atom": 31.66, "density_g_per_cm3": 4.93, "formation_energy_eV_per_atom": -1.578, "band_gap_eV": 1.69, "least_direct_gap_eV": 1.69, "magnetic_order": "none"}, "structure": {"cell": {"a": 4.39, "b": 39.139, "c": 7.37}, "sites": [["Ba", "2a", 0, 0, 0], ["Ba", "4d", 0, 0.1134, 0.1502], ["Ba", "4d", 0, 0.1844, 0.65], ["In", "4d", 0, 0.3019, 0.6288], ["In", "4d", 0, 0.4459, 0.009], ["Te", "4d", 0, 0.0892, 0.6516], ["Te", "4d", 0, 0.2407, 0.0617], ["S", "2b", 0, 0.5, 0.1829], ["S", "4d", 0, 0.3416, 0.8823], ["S", "4d", 0, 0.3474, 0.3975], ["S", "4d", 0, 0.4477, 0.6748]], "relaxed_in": "r²SCAN+D3", "starting_structure": "a measured one from the Crystallography Open Database", "before_relaxation": {"space_group": "Imm2", "cell": {"a": 4.376, "b": 39.11, "c": 7.345}, "sites": [["Ba", "2a", 0, 0, 0], ["Ba", "4d", 0, 0.1141, 0.1521], ["Ba", "4d", 0, 0.1851, 0.652], ["In", "4d", 0, 0.3017, 0.6329], ["In", "4d", 0, 0.4457, 0.0138], ["Te", "4d", 0, 0.0891, 0.6554], ["Te", "4d", 0, 0.2405, 0.0737], ["S", "2b", 0, 0.5, 0.1836], ["S", "4d", 0, 0.3414, 0.8857], ["S", "4d", 0, 0.3464, 0.3995], ["S", "4d", 0, 0.4477, 0.6741]]}}, "measured": ["Measured at an unlisted temperature: a = 4.376 Å, b = 39.110 Å and c = 7.345 Å (Tan et al., Dalton Transactions, 2015; COD 7034476). The relaxed volume is 0.7% larger. In the measured cell, the relaxed fractional coordinates put every atom within 0.07 Å of its measured place."], "notes_on_the_results": {"notes": ["Relaxed Ba₅In₄Te₄S₇: space group Imm2, 20 atoms in the primitive cell, 31.66 Å³ per atom, 4.93 g/cm³", "Neighbours: Ba1 has 6 S (2 at 3.21 and 4 at 3.27 Å) and 2 Te at 4.33 Å. Ba2 has 6 S (2 at 3.25, 2 at 3.26 and 2 at 3.29 Å) and 2 Te at 3.79 and 3.82 Å. Ba3 has 4 S (2 at 3.11 and 2 at 3.12 Å) and 4 Te (2 at 3.72, 1 at 3.73 and 1 at 3.75 Å). In1 has 2 S at 2.43 and 2.46 Å (94° apart) and 2 Te at 2.80 Å [InS₂Te₂, with angles of 94, 103, 108 and 121°]. In2 has 2 S at 2.46 and 2.48 Å (120° apart) and 2 Te at 2.79 Å [InS₂Te₂ tetrahedron, angles 103 to 120°]. Te1 has 2 In at 2.79 Å (104° apart) and 4 Ba (3 at 3.73 to 3.82 and 1 at 4.33 Å). Te2 has 2 In at 2.80 Å (103° apart) and 3 Ba (2 at 3.72 and 1 at 3.75 Å). S1 has 2 In at 2.48 Å (118° apart) and 2 Ba at 3.21 Å. S2, S3 and S4 have 1 In at 2.43 to 2.46 Å and 4 Ba at 3.11 to 3.29 Å. The shortest Ba–In distance is 3.98 Å.", "Formation energy: −1.578 eV per atom, from bcc Ba (space group Im-3m), fcc In (space group Fm-3m, not its usual form), trigonal Te (space group P3_121) and orthorhombic S₈ (space group Fddd).", "Magnetism: no moments survive from a start with parallel spins.", "Band gap (r²SCAN+D3): 1.69 eV, direct, at Γ. The valence bands are as high at the zone-boundary point k = (0, 1, 0), to within 0.01 eV. Spin–orbit coupling, which is left out, may narrow this gap. In our tests on 257 tellurides, pooled over methods from PBE and r²SCAN to hybrids and G₀W₀, it took 0.2 eV off the gap in the median, and up to 0.6. Here k is in the reciprocal axes of the conventional cell."]}, "run_times": {"this_calculation": ["r²SCAN+D3 single point (20 atoms, 15 k-points, spin-polarised): 44 s on 4 vCPUs (Intel Xeon).", "r²SCAN+D3 single point (20 atoms, 80 k-points): 13 s on 16 vCPUs (AMD EPYC).", "r²SCAN+D3 relaxation (20 atoms, 15 k-points, 5 steps): 10 s on 16 vCPUs (AMD EPYC).", "r²SCAN+D3 single point with band energies (20 atoms, 36 k-points, bands at 38 k-points): 36 s on 16 vCPUs (AMD EPYC).", "r²SCAN+D3 single point with band energies (20 atoms, 36 k-points, bands at 8 k-points): 34 s on 4 vCPUs (Intel Xeon).", "s-dftd3, D3 dispersion energies at several volumes (20 atoms): 1 s on 4 vCPUs (AMD EPYC).", "Together these used 21 vCPU-minutes."]}}